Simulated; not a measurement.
{"formula": "SrCuMg(PO4)2", "space_group": "P-1", "property": "refractive index and optical absorption", "method": {"name": "r²SCAN by independent particles, moved to HSE06's gap, without excitons, local fields, phonons or spin–orbit coupling", "program": "dft", "known_error": "We have no test on magnets, and in our tests on 54 other crystals with direct gaps over 1.2 eV, it missed the refractive index measured below the gap by 3% on average."}, "notes": ["The onsets share the error of HSE06's gap. In our tests on nine magnetic oxides of copper, HSE06's gap was always wider than the measured one, by 1.4 eV on average.", "Coordinates of k are in the reciprocal axes of the conventional cell.", "The remaining notes are on the crystal's structure and ground state.", "r²SCAN can choose the wrong magnetic order, or give one to a crystal that really has none."], "caution": "Some of these results are doubtful; see the notes after them.", "structure": {"cell": {"a": 5.608, "b": 6.594, "c": 9.093, "alpha": 109.23, "beta": 101.69, "gamma": 99.38}, "sites": [["Sr", "2i", 0.2348, 0.2005, 0.4383], ["Cu", "2i", 0.1424, 0.8545, 0.0461], ["Mg", "2i", 0.4992, 0.4186, 0.15], ["P", "2i", 0.1097, 0.5732, 0.2559], ["P", "2i", 0.3429, 0.0275, 0.7991], ["O", "2i", 0.1181, 0.4029, 0.0919], ["O", "2i", 0.1224, 0.9347, 0.8562], ["O", "2i", 0.1388, 0.4806, 0.7022], ["O", "2i", 0.153, 0.8046, 0.2482], ["O", "2i", 0.2476, 0.9874, 0.6212], ["O", "2i", 0.3417, 0.5558, 0.3725], ["O", "2i", 0.4496, 0.1024, 0.1748], ["O", "2i", 0.4603, 0.2766, 0.9058]], "relaxed_in": "r²SCAN", "starting_structure": "a calculated one from the Materials Project"}, "values": {"refractive_index_at_long_wavelengths": 1.66, "electronic_permittivity": 2.74, "refractive_index_at_589_nm": 1.67, "refractive_index_at_589_nm_by_polarisation": {"at 41° from b": 1.63, "at 45° from a": 1.69, "at 13° from c": 1.69}, "birefringence_at_long_wavelengths": 0.057, "birefringence_at_589_nm": 0.064, "abbe_number": 61, "onset_of_direct_absorption_at_1_per_μm_eV": 4.39, "onset_above_band_gap_eV": 0.06, "onset_of_direct_absorption_at_10_per_μm_eV": 5.52, "direct_absorption_at_589_nm_per_μm": 0, "efficiency_of_an_ideal_solar_cell_0.5_μm_thick_by_direct_absorption_percent": 0.0}, "ground_state": {"method": "r²SCAN", "program": "dft", "energy_above_hull_meV_per_atom": 11, "magnetic_order": "antiferromagnetic"}, "notes_on_the_results": {"notes": ["Every transition is moved up by 2.70 eV, which makes the least direct gap 4.39 eV, as in HSE06. The band gap in HSE06 is 4.33 eV, and without phonons nothing is absorbed between the two.", "The transition across r²SCAN's least direct gap, at the zone-boundary point k = (0, 0.5, 0), is weak: its Kane energy 2|p|²/m is 0.03 eV, as a mean over polarisations. No transition at that point up to 3.0 eV higher has a mean Kane energy of 1 eV.", "Some polarisation reaches 1 per μm at 4.39 eV, and at 5.37 eV all of them do, a spread of 0.98 eV. The first polarisation lies at 7° from a and the last at 40° from a, 44° apart. In between, the strongest absorption falls back to 0.00 per μm, at 4.91 eV.", "Up to 11 eV, the mean ε₂, smoothed, has a peak of 0.94 at 6.4 eV.", "The shift exceeds the gap that it corrects, so the strength of the absorption near the edge is uncertain. Where that absorption is strong, the index is uncertain too, even at long wavelengths. In a magnet one shift for all transitions is crude, and those within an ion's own shell, which colour many such crystals, are missing.", "The remaining notes are on the crystal's structure and ground state.", "Without a U, the gap in r²SCAN of a compound with moments on an open d shell can be several times too narrow."]}, "run_times": {"this_property": ["HSE06 single point with band energies (26 atoms, 30 k-points, bands at 6 k-points, spin-polarised): 2.3 min on 16 vCPUs (AMD EPYC).", "r²SCAN single point with independent-particle optics, 2 runs (26 atoms, 140 k-points, spin-polarised): 2.2 min (1 k-point for the optics, 46 empty bands) and 9.2 min (80 empty bands) on 16 vCPUs (AMD EPYC).", "Together these used 3.6 vCPU-hours."]}}